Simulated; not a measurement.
{"formula": "Na3Cr2TiS6", "space_group": "C2/m", "property": "relaxed structure and formation energy", "method": {"name": "r²SCAN", "program": "dft", "known_error": "On compounds other than oxides and halides in our tests, it missed measured formation enthalpies by 0.06 eV per atom and volumes by 1.6% on average. Its competing phases and elements may have used any of our builds. Put on one zero, their energies agreed within 0.13 meV per atom in nine of ten, but about one magnetic run in fifty ended in another state."}, "notes": ["A learned potential took the relaxation's first steps, and DFT finished it. No distortion of lower symmetry was looked for, except any that an order of spins or orbitals brings, so the crystal may be unstable against one.", "The hull is built from a list of measured and predicted phases of these elements, in the same method. Most of those were relaxed by a learned potential and then loosely by DFT, which in a few left the potential's cell as it was.", "In our tests the cohesive energies of 22 transition metals missed by 0.4 eV per atom on average, and a compound carries its elements' errors in proportion.", "A label such as Na1 counts that element's sites, in the structure's order.", "The formation energy is relative to bcc Na, antiferromagnetic bcc Cr, ω-Ti (lower in r²SCAN than its usual form) and orthorhombic S₈.", "Our list of phases has no other structure of this formula, so none was compared.", "Its gap is called direct or indirect in the zone of the magnetic cell, which is twice as large as the crystal's primitive cell and folds its bands.", "r²SCAN can choose the wrong magnetic order, or give one to a crystal that really has none."], "caution": "Some of these results are doubtful; see the notes after them.", "structure": {"cell": {"a": 6.204, "b": 10.771, "c": 6.825, "beta": 107.57}, "sites": [["Na", "2a", 0, 0, 0], ["Na", "4g", 0, 0.335, 0], ["Cr", "4h", 0, 0.1681, 0.5], ["Ti", "2d", 0, 0.5, 0.5], ["S", "4i", 0.2277, 0, 0.7039], ["S", "8j", 0.2396, 0.3289, 0.7053]], "relaxed_in": "r²SCAN", "before_relaxation": {"source": "a calculated one from the Alexandria database", "space_group": "C2/m", "cell": {"a": 6.161, "b": 10.668, "c": 6.911, "beta": 107.29}, "sites": [["Na", "2a", 0, 0, 0], ["Na", "4g", 0, 0.3345, 0], ["Cr", "4h", 0, 0.1668, 0.5], ["Ti", "2d", 0, 0.5, 0.5], ["S", "4i", 0.2268, 0, 0.7036], ["S", "8j", 0.2384, 0.3295, 0.7035]]}}, "values": {"formation_energy_eV_per_atom": -1.361, "energy_above_hull_meV_per_atom": 17, "cohesive_energy_eV_per_atom": 4.08, "band_gap_eV": 0.48, "gap_is_direct": false, "least_direct_gap_eV": 0.51, "density_g_per_cm3": 3.16, "volume_Å3_per_atom": 18.12, "magnetic_order": "antiferromagnetic", "kind_of_order_is_decided_in_this_method": false, "net_moment_μB_per_formula_unit": 0.0, "dimensions_of_bonding": 3, "is_polar": false, "nearest_neighbours_Å": {"Cr–S": 2.43, "Ti–S": 2.49, "Na–S": 2.79}, "neighbours": {"Na1": "6 S (2 at 2.79 and 4 at 2.84 Å) [NaS₆ octahedron, angles 78 to 102°]", "Na2": "6 S (2 at 2.79, 2 at 2.83 and 2 at 2.84 Å) [NaS₆ octahedron, angles 78 to 102°]", "Cr": "6 S (2 at 2.43, 2 at 2.44 and 2 at 2.45 Å) [CrS₆ octahedron, angles 85 to 93°]", "Ti": "6 S (2 at 2.49 and 4 at 2.51 Å) [TiS₆ octahedron, angles 86 to 94°]", "S1": "2 Cr at 2.45 Å, 1 Ti at 2.49 Å and 3 Na (1 at 2.79 and 2 at 2.83 Å)", "S2": "2 Cr at 2.43 and 2.44 Å, 1 Ti at 2.51 Å and 3 Na (1 at 2.79 and 2 at 2.84 Å)"}, "shortest_distances_of_other_pairs_Å": {"Na–Na": 3.55, "Cr–Cr": 3.57, "Cr–Ti": 3.57, "Na–Ti": 3.85, "Na–Cr": 3.86}, "lowest_mixture_of_other_formulas": [{"formula": "NaCrS2", "space_group": "R-3m", "share_of_atoms": 0.667, "formation_energy_eV_per_atom": -1.269, "structure_is_from": "the Materials Project"}, {"formula": "NaTiS2", "space_group": "R-3m", "share_of_atoms": 0.333, "formation_energy_eV_per_atom": -1.597, "structure_is_from": "the Materials Project"}], "energy_above_that_mixture_meV_per_atom": 17}, "notes_on_the_results": {"notes": ["Through its 6 S, each Na shares edges with 6 Na, 4 Cr and 2 Ti, and corners with 4 Cr and 2 Ti. Through its 6 S, Cr shares edges with 6 Na, 3 Cr and 3 Ti, and corners with 6 Na. Through its 6 S, Ti shares edges with 6 Na and 6 Cr, and corners with 6 Na.", "The magnetic order is undecided, since the lowest states are too close to rank with confidence.", "The gap depends on the order: in r²SCAN and on the same k-points, another state, with a net moment of 5.0 μB per formula unit, has a gap that is 0.14 eV narrower.", "Without a U, the gap in r²SCAN of a compound with moments on an open d shell can be several times too narrow."]}, "run_times": {"relaxation_and_ground_state": ["The learned potential PET-OMat, first guess at the structure, which DFT may not use (12 atoms): 9 s on 4 vCPUs (AMD EPYC).", "r²SCAN single point, 8 runs (12 atoms): from 10 s (100 k-points, light settings) to 97 s (100 k-points, spin-polarised, light settings) on 4 vCPUs (Intel Xeon), summing to 4.2 min.", "r²SCAN single point, 23 runs (spin-polarised): from 13 s (24 atoms, 50 k-points, light settings) to 70 s (24 atoms, 96 k-points) on 16 vCPUs, summing to 12 min.", "r²SCAN relaxation, 4 runs (spin-polarised): from 30 s (12 atoms, 100 k-points, 6 steps) to 52 s (12 atoms, 100 k-points, 5 steps) on 16 vCPUs (Intel Xeon), summing to 2.4 min.", "r²SCAN single point with band energies, 2 runs (24 atoms, 96 k-points, spin-polarised): 45 s (bands at 52 k-points) and 2.1 min (bands at 120 k-points) on 16 vCPUs.", "Together these used 4.9 vCPU-hours."]}}